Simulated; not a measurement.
{"formula": "K5AsS4F2", "space_group": "Amm2", "property": "band gap", "method": {"name": "HSE06, without phonons or spin–orbit coupling, but for the values that name the coupling", "program": "dft", "known_error": "In our tests on 150 semiconductors to which it gave 1 to 4 eV, HSE06 missed the measured gap by 0.3 eV on average, and was up to about 1 eV too narrow in ionic ones."}, "notes": ["Coordinates of k are in the reciprocal axes of the conventional cell."], "values": {"band_gap_eV": 3.18, "gap_type": "direct", "valence_top_at": "zone-boundary point k = (0, 1, 0)", "conduction_bottom_at": "zone-boundary point k = (0, 1, 0)", "least_direct_gap_eV": 3.18, "band_gap_with_spin_orbit_eV": 3.18}, "structure": {"cell": {"a": 8.137, "b": 11.48, "c": 6.997}, "sites": [["K", "2a", 0, 0, 0], ["K", "8f", 0.2228, 0.208, 0.3864], ["As", "2b", 0.5, 0, 0.8842], ["S", "4c", 0.2808, 0, 0.705], ["S", "4e", 0.5, 0.1502, 0.072], ["F", "4d", 0, 0.2054, 0.1238]], "relaxed_in": "r²SCAN+rVV10", "starting_structure": "a calculated one from the Alexandria database"}, "ground_state": {"method": "r²SCAN+rVV10", "program": "dft", "energy_above_hull_meV_per_atom": 68, "band_gap_eV": 2.32, "magnetic_order": "none"}, "notes_on_the_results": {"notes": ["The valence bands are as high at the zone-boundary point k = (0.5, 1, 0), to within 0.01 eV.", "Spin–orbit coupling doesn't change the gap in r²SCAN on this structure, and so is taken not to change HSE06's."]}, "run_times": {"this_property": ["HSE06 single point with band energies (12 atoms, 36 k-points, bands at 3 k-points): 37 s on 16 vCPUs (Intel Xeon).", "r²SCAN single point, 2 runs (12 atoms): 16 s (36 k-points) and 19 s (128 k-points) on 4 vCPUs.", "r²SCAN single point with band energies (12 atoms, 36 k-points, bands at 59 k-points): 14 s on 16 vCPUs (Intel Xeon).", "r²SCAN single point with band energies (12 atoms, 36 k-points, bands at 19 k-points): 22 s on 4 vCPUs (Intel Xeon).", "r²SCAN+SOC single point with band energies (12 atoms, 36 k-points, with a search for the band edges over many further k-points): 43 s on 16 vCPUs (Intel Xeon).", "Together these used 29 vCPU-minutes.", "Of these, the runs added for a study of the band edges with spin–orbit coupling (methods run: r²SCAN, r²SCAN+SOC) used 19 vCPU-minutes.", "A calculation may also rest on runs that weren't added for it."]}}